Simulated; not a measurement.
{"formula": "Mg3IrO6", "space_group": "R-3", "property": "electric field gradients and quadrupole couplings", "method": {"name": "r²SCAN", "program": "dft", "known_error": "These runs use the DFT code's usual PAW data, as the ground state did."}, "notes": ["The gradients are for atoms at rest. Vzz is the tensor's principal value of largest size. A coupling is the size of eQVzz/h, for the isotope's tabulated quadrupole moment Q (Stone, IAEA, INDC(NDS)-0833, 2021). A site's number counts its element's sites in the structure's order.", "Spin–orbit coupling is left out, which can move the gradients at and beside Ir. In our tests it moved some heavy elements' by next to nothing, and Bi's in Bi₂Se₃ by over half.", "The gradients are those of the magnetic state, whose order, uneven filling of the orbitals or slight distortion can give a site a gradient or an asymmetry that the structure's symmetry forbids. Where it makes a site's atoms differ, the largest is given. An NQR line leaves out the hyperfine field of that order, which would split it.", "The gradient at Ir depends on how its open d shell is filled, which spin–orbit coupling, left out here, can change. In our tests on four salts of Fe with nearly degenerate d orbitals, the splittings were mostly 1.6 to 3 times too large.", "The remaining notes are on the crystal's structure and ground state.", "With spin–orbit coupling a gap in r²SCAN is usually too narrow, so it needn't be nearer the real one than the gap without.", "The magnetic orders were compared without spin–orbit coupling, which is strong on Ir, and can change which is lowest.", "r²SCAN can choose the wrong magnetic order, or give one to a crystal that really has none."], "caution": "Some of these results are doubtful; see the notes after them.", "structure": {"cell": {"a": 8.58, "c": 10.181}, "sites": [["Mg", "18f", 0.0423, 0.2677, 0.2072], ["Ir", "3a", 0, 0, 0], ["Ir", "3b", 0, 0, 0.5], ["O", "18f", 0.024, 0.1868, 0.8837], ["O", "18f", 0.0241, 0.2005, 0.3991]], "relaxed_in": "r²SCAN", "starting_structure": "a calculated one from the Alexandria database"}, "values": {"sites": {"Mg": {"Vzz_1e21_V_per_m2": -1.22, "asymmetry": 0.91, "isotope": "25Mg", "quadrupole_coupling_size_MHz": 5.86, "highest_NQR_line_MHz": 1.57}, "Ir1": {"Vzz_1e21_V_per_m2": -4.86, "asymmetry": 0.0, "Vzz_axis": "along c", "isotope": "191Ir", "quadrupole_coupling_size_MHz": 96.0, "highest_NQR_line_MHz": 48.0}, "Ir2": {"Vzz_1e21_V_per_m2": 6.51, "asymmetry": 0.0, "Vzz_axis": "along c", "isotope": "191Ir", "quadrupole_coupling_size_MHz": 128, "highest_NQR_line_MHz": 64.2}, "O1": {"Vzz_1e21_V_per_m2": 7.32, "asymmetry": 0.25, "isotope": "17O", "quadrupole_coupling_size_MHz": 4.53, "highest_NQR_line_MHz": 1.34}, "O2": {"Vzz_1e21_V_per_m2": 7.3, "asymmetry": 0.09, "isotope": "17O", "quadrupole_coupling_size_MHz": 4.52, "highest_NQR_line_MHz": 1.35}}}, "ground_state": {"method": "r²SCAN", "program": "dft", "energy_above_hull_meV_per_atom": 27, "magnetic_order": "ferrimagnetic"}, "notes_on_the_results": {"notes": ["By Löwdin's projections in the DFT code, Ir1's d orbitals hold 6.51 electrons, and dxy + dx²−y² − (dxz + dyz)/2 − dz² is +0.07, with z along the axis of Vzz; Ir2's d orbitals hold 6.50 electrons, and dxy + dx²−y² − (dxz + dyz)/2 − dz² is −0.05, with z along the axis of Vzz. These counts move charge from anions to cations, so they compare only between sites with like neighbours, and to about 0.03 electron. A positive imbalance makes Vzz more positive, but uneven p orbitals, which aren't counted, often outweigh it.", "The gradient at Ir1 and Ir2 is less sure than the known error says.", "Where the asymmetry is near 1, Vzz's sign and axis say little.", "The remaining notes are on the crystal's structure and ground state.", "Its opposed Ir moments are equal, as in an antiferromagnet, and it counts as ferrimagnetic only because no symmetry relates their sites.", "Without a U, the gap in r²SCAN of a compound with moments on an open d shell can be several times too narrow."]}, "run_times": {"this_property": ["r²SCAN single point with electric field gradients (20 atoms, 196 k-points, spin-polarised): 88 s on 4 vCPUs (Intel Xeon).", "r²SCAN single point (20 atoms, 196 k-points, spin-polarised): 17 s on 16 vCPUs (AMD EPYC).", "Together these used 10 vCPU-minutes."]}}